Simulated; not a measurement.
{"formula": "K2SrOsO5", "space_group": "Immm", "property": "electric field gradients and quadrupole couplings", "method": {"name": "r²SCAN", "program": "dft", "known_error": "These runs use the DFT code's usual PAW data, as the ground state did."}, "notes": ["The gradients are for atoms at rest. Vzz is the tensor's principal value of largest size. A coupling is the size of eQVzz/h, for the isotope's tabulated quadrupole moment Q (Stone, IAEA, INDC(NDS)-0833, 2021). A site's number counts its element's sites in the structure's order.", "Spin–orbit coupling is left out, which can move the gradients at and beside Os. In our tests it moved some heavy elements' by next to nothing, and Bi's in Bi₂Se₃ by over half.", "We haven't compared a gradient at Os with measurement, so the known error doesn't cover it.", "The gradients are those of the magnetic state, whose order, uneven filling of the orbitals or slight distortion can give a site a gradient or an asymmetry that the structure's symmetry forbids. Where it makes a site's atoms differ, the largest is given. An NQR line leaves out the hyperfine field of that order, which would split it.", "The gradient at Os depends on how its open d shell is filled, which spin–orbit coupling, left out here, can change. In our tests on four salts of Fe with nearly degenerate d orbitals, the splittings were mostly 1.6 to 3 times too large.", "The remaining notes are on the crystal's structure and ground state.", "The ground state's two gaps alone don't show whether spin–orbit coupling has inverted the bands.", "The magnetic orders were compared without spin–orbit coupling, which is strong on Os, and can change which is lowest.", "r²SCAN can choose the wrong magnetic order, or give one to a crystal that really has none."], "caution": "The crystal's structure or ground state is in some doubt; see the notes after the results.", "values": {"sites": {"K": {"Vzz_1e21_V_per_m2": -3.5, "asymmetry": 0.19, "isotope": "39K", "quadrupole_coupling_size_MHz": 5.1, "highest_NQR_line_MHz": 2.56}, "Sr": {"Vzz_1e21_V_per_m2": 5.47, "asymmetry": 0.51, "isotope": "87Sr", "quadrupole_coupling_size_MHz": 40.4, "highest_NQR_line_MHz": 6.58}, "Os": {"Vzz_1e21_V_per_m2": -5.0, "asymmetry": 0.65, "Vzz_axis": "along a (towards a neighbouring O)", "isotope": "189Os", "quadrupole_coupling_size_MHz": 104, "highest_NQR_line_MHz": 55.5}, "O1": {"Vzz_1e21_V_per_m2": 9.98, "asymmetry": 0.11, "isotope": "17O", "quadrupole_coupling_size_MHz": 6.18, "highest_NQR_line_MHz": 1.85}, "O2": {"Vzz_1e21_V_per_m2": -4.31, "asymmetry": 0.72, "isotope": "17O", "quadrupole_coupling_size_MHz": 2.67, "highest_NQR_line_MHz": 0.739}}}, "structure": {"cell": {"a": 3.82, "b": 5.685, "c": 12.626}, "sites": [["K", "4i", 0, 0, 0.2816], ["Sr", "2b", 0, 0.5, 0.5], ["Os", "2d", 0.5, 0, 0.5], ["O", "2c", 0.5, 0.5, 0], ["O", "8l", 0, 0.2587, 0.1054]], "relaxed_in": "r²SCAN", "starting_structure": "a calculated one from the Alexandria database"}, "ground_state": {"method": "r²SCAN", "program": "dft", "energy_above_hull_meV_per_atom": 34, "magnetic_order": "antiferromagnetic"}, "notes_on_the_results": {"notes": ["By Löwdin's projections in the DFT code, Os's d orbitals hold 5.64 electrons, and dxy + dx²−y² − (dxz + dyz)/2 − dz² is −0.31, with z along the axis of Vzz. These counts move charge from anions to cations, so they compare only between sites with like neighbours, and to about 0.03 electron. A positive imbalance makes Vzz more positive, but uneven p orbitals, which aren't counted, often outweigh it.", "The remaining notes are on the crystal's structure and ground state.", "Without a U, the gap in r²SCAN of a compound with moments on an open d shell can be several times too narrow."]}, "run_times": {"this_property": ["r²SCAN single point with electric field gradients (18 atoms, 135 k-points, spin-polarised): 2.8 min on 4 vCPUs (Intel Xeon).", "r²SCAN single point (18 atoms, 135 k-points, spin-polarised): 46 s on 16 vCPUs (Intel Xeon).", "Together these used 24 vCPU-minutes."]}}